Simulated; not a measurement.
{"formula": "CsNaHgS2", "space_group": "Cmme", "property": "spin–orbit splittings at the band edges", "method": {"name": "r²SCAN with spin–orbit coupling", "program": "dft", "known_error": "In our tests on 11 semiconductors with no atom heavier than tellurium, r²SCAN's split-off energies were typically 5% under the measured ones (in Carrier and Wei, arXiv:cond-mat/0403409), while its gaps are usually too narrow, and its spin splittings have had only one test against measurement (Sakano et al., arXiv:1205.3005)."}, "notes": ["The bands, and so the gap, were made self-consistent with spin–orbit coupling, with no atom moved.", "The crystal has an inversion, which with time reversal keeps every level twofold, so no band's spins are split.", "Coordinates of k are in the reciprocal axes of the conventional cell.", "The remaining notes are on the crystal's structure and ground state.", "The gap in r²SCAN+rVV10 is typically 20 to 30% too narrow, by our tests."], "structure": {"cell": {"a": 6.49, "b": 14.624, "c": 6.222}, "sites": [["Cs", "4g", 0, 0.25, 0.2603], ["Na", "4a", 0.25, 0, 0], ["Hg", "4d", 0, 0, 0.5], ["S", "8m", 0, 0.1145, 0.76]], "relaxed_in": "r²SCAN+rVV10", "starting_structure": "a calculated one from the Alexandria database"}, "values": {"r²SCAN_gap_without_the_coupling_eV": 2.85, "r²SCAN_gap_with_the_coupling_eV": 2.86, "valence_top_at": "zone-boundary point k = (0, 0, 0.5)", "conduction_bottom_at": "Γ", "valence_spin_splitting_meV": 0, "valence_spin_splitting_coefficient_α_eV_Å": 0, "conduction_spin_splitting_meV": 0, "conduction_spin_splitting_coefficient_α_eV_Å": 0}, "ground_state": {"method": "r²SCAN+rVV10", "program": "dft", "energy_above_hull_meV_per_atom": 0, "magnetic_order": "none"}, "notes_on_the_results": {"notes": ["Without the coupling, neither edge is a threefold level that lies clear of the other bands, so no split-off energy is given."]}, "run_times": {"this_property": ["r²SCAN single point, 2 runs (10 atoms): 9 s (36 k-points) and 16 s (144 k-points) on 4 vCPUs (Intel Xeon).", "r²SCAN single point with band energies, 2 runs (10 atoms, 36 k-points): 10 s (bands at 15 k-points) and 22 s (bands at 64 k-points) on 4 vCPUs (Intel Xeon).", "r²SCAN+SOC single point with band energies (10 atoms, 36 k-points, with a search for the band edges over many further k-points): 10 s on 16 vCPUs (AMD EPYC).", "Together these used 6.5 vCPU-minutes."]}}